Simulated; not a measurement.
{"formula": "Mo2SbSe2", "space_group": "P2_1/m", "property": "electric field gradients and quadrupole couplings", "method": {"name": "r²SCAN", "program": "dft", "known_error": "In our tests on 74 crystals, 83 quadrupole couplings of various elements lay typically 10% from the measured ones, and within 25% four times in five, though small ones can be far off."}, "notes": ["The gradients are for atoms at rest. Vzz is the tensor's principal value of largest size. A coupling is the size of eQVzz/h, for the isotope's tabulated quadrupole moment Q (Stone, IAEA, INDC(NDS)-0833, 2021). A site's number counts its element's sites in the structure's order.", "Spin–orbit coupling is left out, which can move the gradients at and beside Sb. In our tests it moved some heavy elements' by next to nothing, and Bi's in Bi₂Se₃ by over half."], "values": {"sites": {"Mo1": {"Vzz_1e21_V_per_m2": -6.02, "asymmetry": 0.49, "isotope": "95Mo", "quadrupole_coupling_size_MHz": 3.2, "highest_NQR_line_MHz": 0.921}, "Mo2": {"Vzz_1e21_V_per_m2": -3.6, "asymmetry": 0.36, "isotope": "95Mo", "quadrupole_coupling_size_MHz": 1.91, "highest_NQR_line_MHz": 0.56}, "Sb": {"Vzz_1e21_V_per_m2": 30.8, "asymmetry": 0.36, "Vzz_axis": "along b", "isotope": "121Sb", "quadrupole_coupling_size_MHz": 404, "highest_NQR_line_MHz": 118}, "Se1": {"Vzz_1e21_V_per_m2": -6.52, "asymmetry": 0.59}, "Se2": {"Vzz_1e21_V_per_m2": -7.89, "asymmetry": 0.21}}}, "structure": {"cell": {"a": 6.68, "b": 3.281, "c": 9.523, "beta": 103.53}, "sites": [["Mo", "2e", 0.1009, 0.25, 0.1142], ["Mo", "2e", 0.3352, 0.25, 0.5162], ["Sb", "2e", 0.9914, 0.25, 0.6567], ["Se", "2e", 0.4901, 0.25, 0.3005], ["Se", "2e", 0.7272, 0.25, 0.0147]], "relaxed_in": "r²SCAN", "starting_structure": "a calculated one from the Alexandria database"}, "ground_state": {"method": "r²SCAN", "program": "dft", "energy_above_hull_meV_per_atom": 46, "magnetic_order": "none"}, "notes_on_the_results": {"notes": ["By Löwdin's projections, Sb's p orbital along the axis of Vzz holds 0.94 electrons, and the two across it 1.23 each on average. These counts move charge from anions to cations, so they compare only between sites with like neighbours, and to about 0.03 electron. In our tests such counts followed large changes of a gradient, but not always those of about 10%.", "At Mo1, Mo2, Se1 and Se2, a coarser mesh of k-points may change the gradient by up to a quarter, or by 0.04 × 10²¹ V/m² where it is small."]}, "run_times": {"this_property": ["r²SCAN single point with electric field gradients, 2 runs (10 atoms): 16 s (910 k-points) and 35 s (1,960 k-points) on 16 vCPUs (AMD EPYC).", "r²SCAN single point (10 atoms, 440 k-points, spin-polarised): 71 s on 16 vCPUs (AMD EPYC).", "Together these used 33 vCPU-minutes."]}}